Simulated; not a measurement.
{"formula": "Sr2Si", "space_group": "Pnma", "property": "point defect", "of": {"defect": "interstitial Li"}, "method": {"name": "r²SCAN supercell at one k-point, searched from several starting structures in PBEsol, corrected for its size, and set against HSE06's band edges", "program": "VASP 6.6.1, with our DFT code for the band edges and the permittivity, and pydefect 0.10.1 for the correction", "known_error": "This sort of defect wasn't checked systematically, but donors' levels deeper than 0.1 eV were 0.4 eV from measured ones on average, and anion vacancies' 0.6 eV; formation energies were 0.5 eV off for Schottky and Frenkel pairs, nearly all in halides, and a like calculation of neutral oxygen vacancies was 0.8 eV off."}, "notes": ["Charges from +1 to −1 were calculated, in a supercell of 48 atoms whose images lie 12.6 Å apart. There, at one mean-value k-point, away from Γ, VASP relaxed nine defect structures with PBEsol, and then, with r²SCAN, the best at each charge that the defect held. A relaxation stops, often at its first step in the second functional, once it is predicted to gain under 4 meV more in the first or 8 meV in the second, and that gain is counted. One that runs out of steps may have up to 50 meV left. The size correction (after Kumagai and Oba) uses a static permittivity of 22 to 26 by axis.", "Aligned by the mean electrostatic potential, HSE06's valence-band top lies 0.21 eV below r²SCAN's, and its conduction-band bottom 0.01 eV below r²SCAN's, whose gap is 0.62 eV with the supercell's settings. Unless it is said below, a deep level stays put while those edges move, so its depth changes by that edge's shift.", "Only its likeliest places were calculated, so a lower one may have been missed. Only the nearest neighbours are listed, so longer bonds may be left out."], "caution": "Some of these results are doubtful; see the notes after them.", "values": {"host_band_gap_eV": 0.82, "stable_charges": [1, 0], "transition_levels": [{"charges": "+1/0", "above_valence_band_eV": 0.81, "below_conduction_band_eV": 0.01, "kind": "shallow donor"}], "formation_energy_with_fermi_level_at_valence_band_top_eV": {"+1": 0.12, "0": 0.93}, "formation_energy_with_fermi_level_in_mid_gap_eV": 0.53, "growth_for_these_energies": {"favours_the_defect": "most", "chemical_potentials_from_elements_at_0_K_eV": {"Li": -0.02}, "in_equilibrium_with": ["elemental Sr", "solid Li₂SrSi (structure by analogy)"]}}, "structure": {"cell": {"a": 8.132, "b": 5.142, "c": 9.58}, "sites": [["Sr", "4c", 0.0187, 0.25, 0.1739], ["Sr", "4c", 0.1506, 0.25, 0.5785], ["Si", "4c", 0.2532, 0.25, 0.8985]], "relaxed_in": "r²SCAN", "starting_structure": "a measured one from the Crystallography Open Database"}, "ground_state": {"method": "r²SCAN", "program": "our DFT code", "energy_above_hull_meV_per_atom": 0, "magnetic_order": "none"}, "notes_on_the_results": {"notes": ["The level (+1/0) is shallow: no deeper state of its electron was found by a search that began in PBEsol, and a hydrogen-like model with a calculated band mass of 0.28 free-electron masses binds it by under 0.01 eV.", "At a charge of +1, it has 2 Si at 2.49 to 2.65 Å and 3 Sr at 2.91 to 2.98 Å.", "From its element at 0 K, whatever else that would form, it costs 0.02 eV less.", "With the Fermi level at the valence-band top, the formation energy is 2.75 eV at a charge of −1. By these runs that charge is never stable, and in a larger cell the defect may not keep it.", "The remaining notes are on the crystal's structure and ground state.", "At its size, the gap in r²SCAN is typically 20 to 40% too narrow, by our tests, and can be under half the real one."]}, "run_times": {"this_property": ["Our DFT code, r²SCAN single point (12 atoms, 24 k-points): 4 s on 4 vCPUs (Intel Xeon 6975P-C).", "Our DFT code, HSE06 single point with band energies (12 atoms, 54 k-points, bands at 3 k-points): 86 s on 32 vCPUs (AMD EPYC).", "Our DFT code, r²SCAN single point with band energies (12 atoms, 54 k-points, bands at 4 k-points): 6 s on 4 vCPUs (AMD EPYC 9R45).", "Our DFT code, r²SCAN DFPT Γ-point phonons, permittivity and Born charges with their ground state (12 atoms, 108 k-points, further k-points of its own for the field's response): 5.6 min on 4 vCPUs (Intel Xeon 6975P-C).", "pydefect, finite-size charge corrections, 9 runs: 2 to 3 s each on 4 vCPUs (AMD EPYC), summing to 22 s.", "Its runs, timed or not, include those on the perfect crystal, and any on an element, but not those behind its hull of competing phases."]}}